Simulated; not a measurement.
{"material": "anatase TiO₂ with 1 Y for Ti and 1 V for Ti in 16 formula units, in the lowest arrangement found, stress-free", "wanted": "its permittivity, soft modes and gap, as a capacitor's dielectric", "series": ["anatase TiO₂ with 1 M for Ti and 1 V for Ti in 16 formula units, in the lowest arrangement found, stress-free: M changes", "anatase TiO₂ with 1 Y for Ti in 16 formula units, made neutral, in the lowest arrangement found, stress-free: what makes it neutral changes", "anatase TiO₂ with 1 Y for Ti and 1 M for Ti in 16 formula units, in the lowest arrangement found, stress-free: M changes", "anatase TiO₂ with n times 1 Y for Ti and 1 V for Ti, in the lowest arrangement found, stress-free: the share changes"], "method": "Plane-wave PAW DFT in VASP 6.6.1 (a patched build, r10), at 0 K and without spin, in a neutral periodic cell, Ti₁₄YVO₃₂. It has a cutoff of 600 eV, mostly the GW potentials, a correction for Pulay stress, and 4 k-points, moved a quarter of a step off Γ. The learned potential PET-MAD relaxed all 5 distinct arrangements of the added and missing atoms. It then searched for distortions from 184 shaken starts, and PBEsol relaxed its lowest 4 minima and went on from the lowest. The arrangements had two searches, of which the second and longer favoured symmetric ones, and replaced the first only if PBEsol put it 3 meV per formula unit lower. Each functional relaxed the atoms and the lattice itself, and went on downhill wherever a vibration at Γ was unstable, alone or with a strain, whose stiffness was taken from the learned potential. So only distortions with this cell's period were tried. Force constants are by central differences: along all 141 directions in PBEsol, and along the soft and polar ones (23 in r²SCAN+rVV10 and 34 in the LDA) in the others, with PBEsol's between the rest. Optical permittivities and Born charges are by perturbation theory, which VASP doesn't have for meta-GGAs. So each permittivity that is labelled r²SCAN+rVV10 has that functional's structure and forces, but PBEsol's optical part and Born charges on that structure. For fields of 1 MV/cm, the atoms are relaxed at fixed strain under the field's forces on their zero-field Born charges, with the symmetry that the field leaves. Gaps are on a finer mesh through Γ. A hybrid's is for the r²SCAN+rVV10 structure, as PBEsol's gap there plus the hybrid's change from it on a coarse mesh. The dielectric-dependent hybrid is PBE0 with its share of exact exchange set to 1 over PBEsol's mean optical permittivity there.", "definitions": "Permittivities are relative and at fixed strain, for one domain with classical ions at 0 K, and have no part from moving walls, hopping defects or carriers. a, b and c are the conventional axes of the ideal anatase structure, as this cell deforms them. Where it shears them, values along a, b and c are along the three perpendicular directions that lie nearest to them. A mean is a third of the trace. A numerical range is for every force constant being 0.1 eV/Å² stiffer or softer, and a permittivity is given as over a value where a direction that carries a dipole is too flat to resolve. The permittivity between two fields is the change in electric displacement over the change in field, each applied to the relaxed cell. An axis's soft mode is the lowest transverse vibration that gives at least a tenth of the ions' permittivity along it, or else the one that gives most. Where several give about a tenth, a slight change in the forces can change which that is. A negative frequency is an imaginary one. A polar distortion is one that allows a polarisation which the ions on their ideal sites wouldn't, and may be only a dopant's off-centring. Shifts are from the nearest ideal sites, less the anions' mean shift. Their polarisation has no part from the electrons, and includes that of the atoms that move around a dopant or vacancy, which isn't ferroelectricity. Space groups hold within 0.012 Å, and coordinations are Hoppe's effective ones. A cell's framework is the bonds of the cations on Ti's sites, up to 1.3 times each one's mean length. The cell counts as its phase while it keeps most of the ideal framework's bonds, gains few others, and keeps roughly its shape, so it may be tilted, distorted, or rebuilt around a dopant.", "known_errors": ["Against measurements, where the first method is judged by marks that were set beforehand. In these checks alone, a cell with any polar distortion counts as having a 1/ε of 0, since none of the measured crystals is ferroelectric.", "1/ε of rutile, anatase, SnO₂ and GeO₂ at room temperature, in r²SCAN+rVV10, PBEsol and the LDA: 7 values are off by a mean 27%, 31% and 21%, or with signs −23%, −31% and −19% (mark 20%). That misses.", "1/ε of rutile, titanates and BaZrO₃ under 50 K, in r²SCAN+rVV10, PBEsol and the LDA: 6 values are off by a mean 32%, 49% and 31%, or with signs −27%, −49% and −2.7% (mark 20%). That misses.", "1/ε between undoped oxides or their axes, in r²SCAN+rVV10, PBEsol and the LDA: 20 changes are off by 23%, 24% and 26% of their mean size (mark 50%); the sign is right in 20, 20 and 20 of 20 (mark 80%). That passes. Scored again afterwards, with each polar cell's own permittivity: 20 changes are off by 24%, 26% and 26% of their mean size; the sign is right in 20, 19 and 20 of 20.", "1/ε with doping or alloying, in rutile, perovskites and MgO, where Al in rutile has only a sign, in r²SCAN+rVV10, PBEsol and the LDA: 7 changes are off by 132%, 122% and 136% of their mean size (mark 50%); the sign is right in 8, 5 and 7 of 10 (mark 80%). That misses. Scored again afterwards, with each polar cell's own permittivity: 7 changes are off by 62%, 72% and 63% of their mean size; the sign is right in 8, 6 and 7 of 10.", "SrTiO₃'s permittivity between ±1 MV/cm at room temperature, from a fit that is probably extrapolated, and which of two directions in rutile a field lowers more, in r²SCAN+rVV10, PBEsol and the LDA: 1 value is off by 39%, 54% and 17%, or with signs 39%, 54% and 17% (mark 30%); the sign is right in 1, 1 and 1 of 1 (mark 100%). That misses.", "Undoped oxides' soft modes at room temperature, in r²SCAN+rVV10, PBEsol and the LDA: 11 values are off by a mean 17%, 27% and 15%, or with signs −14%, −27% and −9% (mark 15%). That misses.", "Undoped oxides' lattice constants at room temperature, in r²SCAN+rVV10, PBEsol and the LDA: 12 values are off by a mean 0.2%, 0.3% and 1.2%, or with signs −0.2%, −0.3% and −1.2% (mark 0.5%). That passes.", "Undoped oxides' optical permittivity, which for the first method is PBEsol's on its structure, in r²SCAN+rVV10, PBEsol and the LDA: 7 values are off by a mean 15%, 16% and 15%, or with signs 15%, 16% and 15% (mark 10%). That misses.", "Undoped oxides' gaps, mostly optical ones, in HSE06, the dielectric-dependent hybrid, r²SCAN+rVV10, PBEsol and the LDA: 18 values are off by a mean 8%, 6%, 29%, 42% and 40%, or with signs −2.6%, 3.0%, −29%, −42% and −40% (mark 10%); 11 changes are off by 38%, 20%, 38%, 48% and 43% of their mean size (mark 50%); the sign is right in 10, 11, 10, 9 and 10 of 11 (mark 80%). That passes.", "A ferroelectric cell's permittivity is that of one frozen domain. So a dopant or strain that makes it more polar can lower it here, and yet raise it at room temperature, by bringing the Curie point nearer. No such permittivity has a check against measurements.", "A finer k-mesh moved a soft mode's force constant by up to 0.1 eV/Å² in rutile, anatase and SrTiO₃, which is about 3% of a permittivity of 100, and 30% of one of 1,000. Equivalent axes can differ by as much. Four cases were repeated whole on finer meshes, which moved their gaps by under 1%.", "In the first 63 repeats in Quantum ESPRESSO, with other potentials, PBEsol's 1/ε differed by a median 3%. Soft crystals differed more: KTaO₃'s permittivity was about 330 here and 2,500 there, and BaO's 109 and 75.", "A doped cell is one arrangement, and not an average over them. So the arrangement, and the cell's shape, can decide the sign of a change, and of a trend with the share.", "The learned potential slightly favours polar forms. Of the first 135 cells that were searched again from another seed, two ended lower, by 1 and 4 meV per formula unit. "], "doubts": ["Some of these results are doubtful; see the notes after them."], "static_permittivity_along_a_b_c": {"r²SCAN+rVV10": [56.4, 46.2, 28.5], "PBEsol": [57.0, 50.0, 30.2], "LDA": [124, 42.2, 27.5]}, "mean_static_permittivity": {"r²SCAN+rVV10": 43.7, "PBEsol": 45.8, "LDA": 64.4}, "principal_static_permittivities": {"r²SCAN+rVV10": [25.5, 46.1, 59.6], "PBEsol": [27.0, 49.5, 60.8], "LDA": [26.5, 43.0, 124]}, "optical_permittivity_along_a_b_c": {"PBEsol on the r²SCAN+rVV10 structure": [6.56, 6.42, 6.06], "PBEsol": [6.53, 6.42, 6.06], "LDA": [6.7, 6.5, 6.11]}, "along a (the most polarisable axis in PBEsol)": {"static_permittivity's_numerical_range": {"r²SCAN+rVV10": [55.3, 57.6], "PBEsol": [56.0, 58.2], "LDA": [104, 175]}, "permittivity_between_fields_of_±1_MV_per_cm": {"r²SCAN+rVV10": 79.9, "PBEsol": 84.2, "LDA": 102}, "polarisation_gained_in_each_field_uC_per_cm2": {"r²SCAN+rVV10": [9.5, 4.48], "PBEsol": [10.11, 4.61], "LDA": [11.86, 6.08]}, "energy_stored_in_each_field_J_per_cm3": {"r²SCAN+rVV10": [2.63, 2.19], "PBEsol": [2.73, 2.26], "LDA": [2.97, 2.59]}}, "soft_mode_along_a_b_c_per_cm": {"r²SCAN+rVV10": [249, 257, 313], "PBEsol": [239, 247, 303], "LDA": [36, 258, 323]}, "its_share_of_the_ions'_permittivity": {"r²SCAN+rVV10": [0.4, 0.23, 0.14], "PBEsol": [0.42, 0.22, 0.16], "LDA": [0.48, 0.26, 0.29]}, "the_cell's_lowest_and_highest_optical_vibration_per_cm": {"PBEsol": [61, 959]}, "gap_eV": {"r²SCAN+rVV10": 2.26, "PBEsol": 2.0, "LDA": 1.96, "HSE06": 3.49, "dielectric-dependent hybrid": 3.39}, "dielectric-dependent_hybrid's_share_of_exact_exchange": 0.158, "space_group": {"r²SCAN+rVV10": "P1, with a polar distortion", "PBEsol": "P1, with a polar distortion", "LDA": "P1, with a polar distortion"}, "a_b_c_A": {"r²SCAN+rVV10": [3.797, 3.783, 9.717], "PBEsol": [3.793, 3.778, 9.733], "LDA": [3.755, 3.748, 9.658]}, "angles_deg": {"r²SCAN+rVV10": [89.5, 90.3, 90.0], "PBEsol": [89.4, 90.2, 90.0], "LDA": [89.2, 90.1, 90.0]}, "volume_per_formula_unit_A3": {"r²SCAN+rVV10": 34.89, "PBEsol": 34.87, "LDA": 33.98}, "mean_polar_shift_of_Ti_along_a_b_c_A": {"r²SCAN+rVV10": [-0.014, -0.003, -0.033], "PBEsol": [-0.015, -0.004, -0.032], "LDA": [-0.004, -0.008, -0.035]}, "polarisation_of_the_ions'_shifts_by_formal_charges_uC_per_cm2": {"r²SCAN+rVV10": 6.5, "PBEsol": 6.7, "LDA": 6.5}, "what_explains_them_in_r²SCAN+rVV10": {"by_element": {"Ti": {"mean_bond_A": 1.942, "shortest_bond_A": 1.771, "coordination": 5.8, "largest_shift_A": 0.28, "mean_PBEsol_born_charge_along_a_b_c_e": [6.32, 6.24, 5.57]}, "V": {"mean_bond_A": 1.795, "shortest_bond_A": 1.626, "coordination": 4.5, "largest_shift_A": 0.34, "mean_PBEsol_born_charge_along_a_b_c_e": [6.79, 5.75, 6.14]}, "Y": {"mean_bond_A": 2.189, "shortest_bond_A": 2.118, "coordination": 5.8, "largest_shift_A": 0.08, "mean_PBEsol_born_charge_along_a_b_c_e": [4.44, 3.85, 4.3]}, "O": {"largest_shift_A": 0.63, "mean_PBEsol_born_charge_along_a_b_c_e": [-3.11, -3.03, -2.76]}}, "framework's_bonds": {"ideal": 96, "lost": 1, "new": 0}, "valence_edge": {"over_the_mean_potential_at_the_oxygen_cores_eV": 122.41, "elements'_shares": {"O": 0.97}}, "conduction_edge": {"over_the_mean_potential_at_the_oxygen_cores_eV": 124.67, "elements'_shares": {"V": 0.75, "O": 0.15, "Ti": 0.1}}}, "changes": {"from": "anatase TiO₂, stress-free", "1000 over the mean static permittivity": {"r²SCAN+rVV10": 1.9, "PBEsol": 2.6, "LDA": -6.9, "methods_agree_on_the_sign": "no"}, "the permittivity between fields of ±1 MV/cm along the most polarisable axis": {"r²SCAN+rVV10": 22.6, "PBEsol": 21.6, "LDA": 48.9, "methods_agree_on_the_sign": "yes"}, "the gap, in eV": {"r²SCAN+rVV10": -0.29, "PBEsol": -0.14, "LDA": -0.15, "HSE06": -0.2, "dielectric-dependent hybrid": -0.11, "methods_agree_on_the_sign": "yes"}}, "a_further_search": "A search three times as long as the first, from another seed, ended no more than 0.5 meV per formula unit lower in PBEsol.", "r²SCAN+rVV10_structure": {"cell_A": [[7.594, 0.001, -0.017], [0.001, 7.567, 0.036], [-0.021, 0.044, 9.716]], "fractional_positions": {"Ti": "0.0019 0.0009 0.9980; 0.2487 0.2599 0.5018; 0.9861 0.2486 0.2462; 0.2460 0.0009 0.7451; 0.0011 0.5016 0.9926; 0.2491 0.7587 0.4984; 0.0004 0.7474 0.2485; 0.2402 0.5039 0.7423; 0.5027 0.9945 0.9869; 0.7560 0.2586 0.4978; 0.7544 0.0021 0.7440; 0.7562 0.7580 0.4985; 0.5007 0.7212 0.2684; 0.7421 0.5030 0.7406", "V": "0.4854 0.2153 0.2688", "Y": "0.5023 0.4936 0.0066", "O": "0.9996 0.0000 0.2025; 0.2511 0.2506 0.7005; 0.0023 0.2499 0.4499; 0.2499 0.0038 0.9507; 0.2532 0.0046 0.5404; 0.9978 0.2505 0.0417; 0.2543 0.2460 0.2902; 0.0009 0.0033 0.7888; 0.9999 0.4993 0.2023; 0.2475 0.7549 0.7030; 0.0015 0.7612 0.4554; 0.2358 0.5014 0.9412; 0.2397 0.5040 0.5364; 0.0030 0.7523 0.0426; 0.2479 0.7489 0.2961; 0.0006 0.4983 0.7765; 0.4987 0.0007 0.2728; 0.7501 0.2501 0.7002; 0.5000 0.2612 0.4596; 0.7531 0.0010 0.9501; 0.7497 0.0050 0.5391; 0.5028 0.2137 0.0748; 0.7476 0.2480 0.2925; 0.5008 0.9980 0.7914; 0.4999 0.4915 0.2354; 0.7540 0.7550 0.7015; 0.5013 0.7431 0.4670; 0.7668 0.5058 0.9390; 0.7614 0.5033 0.5357; 0.5009 0.7771 0.0710; 0.7535 0.7487 0.2955; 0.5011 0.5005 0.7713"}}, "notes_on_the_results": {"doubts": ["In the LDA a vibration that carries a dipole is so soft that the static permittivity along a (the most polarisable axis in PBEsol) is uncertain by more than 20%.", "In r²SCAN+rVV10, PBEsol and the LDA a field of 1 MV/cm seems to switch the cell to another polarisation or form, which may even lie slightly lower, so the permittivity between the fields includes that jump, and may not be reversible.", "In r²SCAN+rVV10, PBEsol and the LDA the cell is polar, so its permittivity may be a frozen ferroelectric's, and far from that at room temperature."]}, "run_times": ["a search with the learned potential PET-MAD, 2 runs (48 atoms): 374 to 391 s each on 16 vCPUs (AMD EPYC).", "a search with the learned potential PET-MAD (48 atoms): 342 s on 32 vCPUs (AMD EPYC).", "PBEsol relaxation in VASP, 11 runs (48 atoms): 224 to 794 s each on 32 vCPUs (AMD EPYC, Intel Xeon).", "PBEsol forces on displaced atoms in VASP, 11 runs (48 atoms): 1,510 to 3,125 s each on 32 vCPUs (AMD EPYC, Intel Xeon).", "r²SCAN+rVV10 relaxation in VASP (48 atoms): 1,397 s on 32 vCPUs (AMD EPYC).", "PBEsol permittivity and Born charges by perturbation theory in VASP, 2 runs (48 atoms): 2,459 to 3,300 s each on 32 vCPUs (AMD EPYC).", "r²SCAN+rVV10 forces on displaced atoms in VASP, 6 runs (48 atoms): 1,095 to 2,106 s each on 32 vCPUs (AMD EPYC, Intel Xeon).", "r²SCAN+rVV10 relaxation under constant forces in VASP, 6 runs (48 atoms): 709 to 1,615 s each on 32 vCPUs (AMD EPYC, Intel Xeon).", "r²SCAN+rVV10 levels on a fine mesh in VASP (48 atoms): 1,265 s on 32 vCPUs (AMD EPYC).", "PBEsol relaxation under constant forces in VASP, 2 runs (48 atoms): 579 to 1,144 s each on 32 vCPUs (AMD EPYC).", "PBEsol levels on a fine mesh in VASP, 2 runs (48 atoms): 733 to 1,037 s each on 32 vCPUs (AMD EPYC).", "LDA relaxation in VASP (48 atoms): 615 s on 32 vCPUs (AMD EPYC).", "LDA forces on displaced atoms in VASP, 5 runs (48 atoms): 261 to 1,739 s each on 32 vCPUs (AMD EPYC, Intel Xeon).", "LDA permittivity and Born charges by perturbation theory in VASP (48 atoms): 2,323 s on 32 vCPUs (AMD EPYC).", "LDA relaxation under constant forces in VASP, 3 runs (48 atoms): 179 to 1,274 s each on 32 vCPUs (AMD EPYC, Intel Xeon).", "LDA levels on a fine mesh in VASP (48 atoms): 1,286 s on 32 vCPUs (AMD EPYC).", "HSE06 single point in VASP (48 atoms): 1,437 s on 32 vCPUs (AMD EPYC).", "dielectric-dependent hybrid single point in VASP (48 atoms): 1,319 s on 32 vCPUs (Intel Xeon)."]}